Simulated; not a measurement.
{"formula": "K3AuI", "space_group": "P2_1/m", "property": "Mössbauer parameters", "of": {"nucleus": "197Au"}, "method": {"name": "r²SCAN+rVV10", "program": "dft", "known_error": "Those of linear gold(I) were 11 to 38% too small, and those of square-planar gold(III) up to 1.9 mm/s off, most of all where the measured one is near zero."}, "notes": ["Spin–orbit coupling is left out, which can move the gradients at and beside Au and I. In our tests it moved some heavy elements' by next to nothing, and Bi's in Bi₂Se₃ by over half.", "The line was fitted to shifts from −1.47 to +2.45 mm/s, so one outside that range may be further off."], "values": {"sites": {"Au": {"isomer_shift_mm_per_s": null, "quadrupole_splitting_mm_per_s": 1.7, "Vzz_1e21_V_per_m2": 15.4, "asymmetry": 0.49, "Vzz_axis": "at 87° to its shortest bond (to Au)"}}}, "structure": {"cell": {"a": 9.599, "b": 4.64, "c": 9.392, "beta": 103.54}, "sites": [["K", "2e", 0.0745, 0.25, 0.228], ["K", "2e", 0.5758, 0.25, 0.8097], ["K", "2e", 0.7494, 0.25, 0.401], ["Au", "2e", 0.4192, 0.25, 0.4412], ["I", "2e", 0.2273, 0.25, 0.9162]], "relaxed_in": "r²SCAN+rVV10", "starting_structure": "a calculated one from the Alexandria database"}, "ground_state": {"method": "r²SCAN+rVV10", "program": "dft", "energy_above_hull_meV_per_atom": 66, "magnetic_order": "none"}, "notes_on_the_results": {"notes": ["The parameters are for atoms at rest. Velocities are for the γ ray of 77.3 keV. The splitting has the sign of eQVzz, for the ground level's tabulated quadrupole moment Q of +547 mb (Stone, IAEA, INDC(NDS)-0833, 2021).", "At Au the isomer shift comes out as +6.27 mm/s.", "By Löwdin's projections in the DFT code, Au's d orbitals hold 9.90 electrons, and dxy + dx²−y² − (dxz + dyz)/2 − dz² is −0.01, with z along the axis of Vzz. These counts move charge from anions to cations, so they compare only between sites with like neighbours, and to about 0.03 electron. A positive imbalance makes Vzz more positive, but uneven p orbitals, which aren't counted, often outweigh it.", "The isomer shift is against a source in Pt, from the density at the nucleus by a straight line that is fitted to the measured shifts of 12 sites. It misses those by nearly a fifth of their range, so the shift isn't given as a value."]}, "run_times": {"this_property": ["r²SCAN+rVV10 single point with electric field gradients (10 atoms, 980 k-points): 45 s on 16 vCPUs (Intel Xeon).", "r²SCAN+rVV10 single point with electric field gradients on a coarser k-mesh as a check (10 atoms, 480 k-points): 3.0 min on 4 vCPUs (Intel Xeon).", "r²SCAN+rVV10 single point (10 atoms, 240 k-points): 29 s on 16 vCPUs (Intel Xeon).", "Together these used 32 vCPU-minutes."]}}